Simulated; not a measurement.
{"formula": "FrRbVS3", "space_group": "C2/m", "property": "relaxed structure and formation energy", "method": {"name": "r²SCAN+rVV10", "program": "dft", "known_error": "On compounds with a large volume per atom in our tests, it missed measured formation enthalpies by 0.06 eV per atom and volumes by 1.7% on average."}, "notes": ["DFT took every step of the relaxation. No distortion of lower symmetry was looked for, except any that an order of spins or orbitals brings, so the crystal may be unstable against one.", "The values with spin–orbit coupling rest on a further run, with no atom moved. All the others leave it out.", "The hull is built from a list of measured and predicted phases of these elements, in the same method. Most of those were relaxed by a learned potential and then loosely by DFT, which in a few left the potential's cell as it was.", "A label such as S1 counts that element's sites, in the structure's order.", "Nearly all the compounds of Fr from which the hull is built are copies of like elements' compounds, so a missing competing phase is likelier than usual.", "Francium has no stable isotope, so this crystal is radioactive."], "caution": "Some of these results are doubtful; see the notes after them.", "structure": {"cell": {"a": 13.677, "b": 7.113, "c": 9.94, "beta": 127.9}, "sites": [["Fr", "4i", 0.2069, 0, 0.8194], ["Rb", "4i", 0.4207, 0, 0.6514], ["V", "4i", 0.1088, 0, 0.1681], ["S", "4g", 0, 0.2456, 0], ["S", "4i", 0.1132, 0, 0.3871], ["S", "4i", 0.2928, 0, 0.2402]], "relaxed_in": "r²SCAN+rVV10", "before_relaxation": {"source": "a guess, made by putting other elements into another crystal's structure, with its cell estimated from like compounds, by learned potentials and a fit to DFT's volumes", "space_group": "P-1", "cell": {"a": 7.217, "b": 7.825, "c": 8.779, "alpha": 74.76, "beta": 66.2, "gamma": 63.38}, "sites": [["Fr", "2i", 0.1889, 0.4127, 0.1867], ["Rb", "2i", 0.4169, 0.8077, 0.3534], ["V", "2i", 0.1136, 0.9485, 0.8342], ["S", "2i", 0.1128, 0.1564, 0.6159], ["S", "2i", 0.2355, 0.016, 0.0031], ["S", "2i", 0.3055, 0.6543, 0.769]]}}, "values": {"formation_energy_eV_per_atom": -1.394, "energy_above_hull_meV_per_atom": 0, "band_gap_eV": 0.89, "gap_is_direct": false, "least_direct_gap_eV": 0.99, "density_g_per_cm3": 3.97, "volume_Å3_per_atom": 31.8, "magnetic_order": "none", "list_of_orders": [{"order": "no moments", "energy_meV_per_magnetic_atom": 0}, {"order": "parallel spins (0.8 μB on V)", "energy_meV_per_magnetic_atom": 190}], "formation_energy_with_spin_orbit_eV_per_atom": -1.395, "band_gap_with_spin_orbit_eV": 0.89, "least_direct_gap_with_spin_orbit_eV": 0.99, "dimensions_of_bonding": 3, "is_polar": false, "nearest_neighbours_Å": {"V–S": 2.14, "Rb–S": 3.31, "Fr–S": 3.51}, "neighbours": {"Fr": "7 S at 3.51 to 3.70 Å [2 more S at 4.53 Å]", "Rb": "7 S at 3.31 to 3.58 Å", "V": "4 S (1 at 2.14, 1 at 2.15 and 2 at 2.24 Å) and 1 V at 2.79 Å [VS₄ tetrahedron, angles 103 to 111°]", "S1": "2 V at 2.24 Å (77° apart), 2 Rb at 3.44 Å and 2 Fr at 3.70 Å", "S2": "1 V at 2.14 Å, 3 Rb (1 at 3.32 and 2 at 3.58 Å) and 2 Fr at 3.51 and 3.65 Å", "S3": "1 V at 2.15 Å, 2 Rb at 3.31 and 3.36 Å and 3 Fr (1 at 3.58 and 2 at 3.61 Å)"}, "lowest_mixture_of_other_formulas": [{"formula": "Fr3VS4", "space_group": "Pnma", "share_of_atoms": 0.444, "formation_energy_eV_per_atom": -1.396, "structure_is_by_analogy": true}, {"formula": "Rb3VS4", "space_group": "Pnma", "share_of_atoms": 0.444, "formation_energy_eV_per_atom": -1.405, "structure_is_from": "the Materials Project"}, {"formula": "VS", "space_group": "P6_3/mmc", "share_of_atoms": 0.111, "formation_energy_eV_per_atom": -1.338, "structure_is_from": "the Materials Project"}], "energy_above_that_mixture_meV_per_atom": 0}, "notes_on_the_results": {"notes": ["The crystal's relaxation began in space group P-1 with 12 atoms in the primitive cell, and ended within 0.03 Å of the higher symmetry of space group C2/m.", "Through its 4 S, V shares an edge with 1 V. That count leaves out Fr and Rb.", "The formation energy is relative to bcc Fr (a calculated form, as the solid has never been made), bcc Rb, bcc V and orthorhombic S₈.", "No other structure of this formula was found to lie lower.", "This is the lowest state found from three collinear starts. The list's distances and energies, per V, are from rougher runs with fewer k-points, on the structure relaxed from parallel spins. In the list, the state at +190 is a metal.", "The band gap is indirect, from the zone-boundary point k = (0.5, 0.5, −0.5) to Γ. The least direct gap lies at a point near k = (0.03, 0.44, −0.05). Here k is in the reciprocal axes of the conventional cell.", "At its size, the gap in r²SCAN+rVV10 is typically 20 to 40% too narrow, by our tests, and can be under half the real one."]}, "run_times": {"relaxation_and_ground_state": ["r²SCAN+rVV10 single point, 4 runs (12 atoms): from 17 s (36 k-points, spin-polarised) to 86 s (40 k-points, spin-polarised, light settings) on 16 vCPUs, summing to 3.5 min.", "r²SCAN+rVV10 single point, 2 runs (12 atoms, 40 k-points): 39 s (light settings) and 56 s on 4 vCPUs (Intel Xeon).", "r²SCAN+rVV10 relaxation, 4 runs (12 atoms): from 39 s (120 k-points, 2 steps) to 5.8 min (48 k-points, spin-polarised, 7 steps) on 16 vCPUs (Intel Xeon), summing to 11 min.", "r²SCAN+rVV10 single point with band energies, 3 runs (12 atoms, 80 k-points): from 28 s (bands at 53 k-points) to 42 s (bands at 202 k-points) on 16 vCPUs (Intel Xeon), summing to 1.7 min.", "r²SCAN+rVV10+SOC single point with band energies (12 atoms, 40 k-points, bands at 14 k-points): 80 s on 16 vCPUs (Intel Xeon).", "Together these used 4.9 vCPU-hours."]}}